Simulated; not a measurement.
{"formula": "PrCuSe2", "space_group": "P2_1/c", "property": "electronic permittivity and Born charges", "method": {"name": "HSE06 perturbation theory, with the ions held, on the structure from r²SCAN", "program": "our DFT code", "known_error": "In our tests of HSE06 on 19 crystals without moments, the electronic permittivity was typically 2% from the measured one, and at worst 35% too low, but no tested crystal had 4f in the core."}, "notes": ["The structure's stability wasn't tested in HSE06.", "The remaining notes are on the crystal's structure and ground state.", "Pr is calculated as trivalent, with its 4f electrons held in the core, so their moment and levels are left out. Its PAW file is pslibrary's, regenerated with an added f projector that was set by agreement with VASP.", "r²SCAN puts Cu's and Ag's filled d levels too high, so such a compound's gap is typically 0.6 to 1.1 eV too narrow, and can close."], "caution": "Some of these results are doubtful; see the notes after them.", "structure": {"cell": {"a": 6.788, "b": 7.527, "c": 7.216, "beta": 96.86}, "sites": [["Pr", "4e", 0.1921, 0.048, 0.3], ["Cu", "4e", 0.4309, 0.6572, 0.4513], ["Se", "4e", 0.086, 0.7237, 0.4979], ["Se", "4e", 0.4065, 0.1135, 0.7229]], "relaxed_in": "r²SCAN", "starting_structure": "a measured one from the Crystallography Open Database"}, "values": {"electronic_permittivity": null, "refractive_index": null, "principal_refractive_indices": null, "birefringence": null, "reflectance_below_the_gap": null, "electronic_polarisability_Å3_per_formula_unit": null, "electronic_permittivity_tensor": null, "born_charges_e": null}, "ground_state": {"method": "r²SCAN", "program": "our DFT code", "energy_above_hull_meV_per_atom": 0, "magnetic_order_without_4f_moments": "none"}, "notes_on_the_results": {"notes": ["The numbers that follow are only as calculated, and are too unsure to count as results. The response to a field didn't converge with the k-points of our usual mesh, and a run on a finer one gave no result.", "Electronic permittivity ε∞, with the ions held: 8.75 along b, and from 7.95 to 8.39 in the plane of a and c, with a mean of 8.36. Well below the gap and above the vibrations, the mean gives a refractive index of 2.892, and the birefringence is 0.137.", "Born charges in e, as means over directions: Pr +4.27 (principal values +3.92, +4.12 and +4.79), Cu +0.89 (principal values +0.66, +0.79 and +1.22), Se1 −2.57 (principal values −3.04, −2.51 and −2.16), Se2 −2.59 (principal values −3.16, −2.71 and −1.91).", "Where the gap without exact exchange is narrow or closed, as it is here, HSE06's electronic permittivity can be far off."]}, "run_times": {"this_property": ["Our DFT code, HSE06 single point (16 atoms, 24 k-points): 4.0 min on 16 vCPUs (Intel Xeon).", "Our DFT code, HSE06 DFPT permittivity and Born charges with their ground state (16 atoms, 24 k-points): 35 min on 32 vCPUs (Intel Xeon).", "Our DFT code, r²SCAN DFPT permittivity and Born charges with their ground state, 2 runs (16 atoms): 5.0 min (24 k-points) and 17 min (60 k-points, 576-point k-mesh for the field's response in a reduced basis) on 16 vCPUs (Intel Xeon).", "Our DFT code, HSE06 DFPT permittivity and Born charges with their ground state, unfinished (16 atoms, 90 k-points): 10 h on 32 vCPUs (Intel Xeon).", "Together these used 345 vCPU-hours."]}}